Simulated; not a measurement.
{"formula": "BiMg2O2(AsO4)", "space_group": "Cmcm", "property": "a calculation that gave no result", "of": {"calculation": "band gap's change with temperature"}, "method": {"name": "the non-adiabatic theory of Allen, Heine and Cardona, with r²SCAN's electrons and harmonic phonons from displaced atoms in a supercell", "program": "VASP 6.6.1, and our DFT code for the ground state and the response to a field"}, "notes": ["The remaining notes are on the crystal's structure and ground state.", "With spin–orbit coupling a gap in r²SCAN is usually too narrow, so it needn't be nearer the real one than the gap without."], "structure": {"cell": {"a": 7.895, "b": 12.276, "c": 5.4}, "sites": [["Bi", "4c", 0, 0.093, 0.25], ["Mg", "8g", 0.1951, 0.4081, 0.25], ["As", "4c", 0, 0.6982, 0.25], ["O", "8e", 0.1696, 0, 0], ["O", "8f", 0, 0.3825, 0.0051], ["O", "8g", 0.1759, 0.7729, 0.25]], "relaxed_in": "r²SCAN", "starting_structure": "a calculated one from the Materials Project"}, "ground_state": {"method": "r²SCAN", "program": "our DFT code", "energy_above_hull_meV_per_atom": 12, "magnetic_order": "none"}, "notes_on_the_results": {"notes": ["In r²SCAN it has an imaginary phonon, of 8i meV, away from Γ, so there are no harmonic vibrations to average over. So soft a mode depends on the functional and the meshes, and needn't mean that the crystal distorts. That phonon's wave vector is (0, 1, 0), in the reciprocal axes of the cell that is given.", "The remaining notes are on the crystal's structure and ground state.", "Without spin–orbit coupling, a wide gap in r²SCAN of an oxide of Bi is typically within about 10% of the measured edge of absorption."]}, "run_times": {"this_calculation": ["Our DFT code, r²SCAN single point (20 atoms, 48 k-points): 12 s on 4 vCPUs (AMD EPYC).", "Our DFT code, r²SCAN DFPT permittivity and Born charges with their ground state (20 atoms, 48 k-points, further k-points of its own for the field's response): 12 s on 16 vCPUs (AMD EPYC).", "The learned potential PET-OMAD, relaxation, and quasi-harmonic phonons in supercells (20-atom unit cell): 5.1 min on 4 vCPUs (AMD EPYC).", "The learned potential PET-MAD, relaxation, and quasi-harmonic phonons in supercells (20-atom unit cell): 7.2 min on 4 vCPUs (AMD EPYC)."]}}